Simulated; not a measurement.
{"formula": "FeAs2", "space_group": "Pnnm", "property": "thermal expansion", "method": {"name": "the quasi-harmonic approximation to first order (Grüneisen's relation), by finite displacements in r²SCAN", "program": "The DFT code for the forces and stresses, with our own scripts for the phonons and their sums", "known_error": "In our test of r²SCAN on 31 insulators without moments, mostly simple and all bonded in three dimensions, the mean coefficient near 300 K was typically 9% from the measured one, and nine in ten were within 20%, while the seven whose axes were compared, all uniaxial, were typically 1 × 10⁻⁶/K off along an axis and 4 at worst, which a crystal that expands more may exceed."}, "notes": ["The phonons are frozen waves at 16 special wavevectors, in supercells of up to 36 atoms, with the crystal pulled and pushed by up to 0.8%.", "The modes and the stiffness are kept as at 0 K, so above 300 K a real crystal's coefficient usually rises further than these do.", "The full quasi-harmonic approximation, which lets the crystal soften as it swells and here, as a simplification, takes each frequency as a straight line in the strain, tends to overshoot in insulators.", "The listed modes are at the volume of 0 K, and their Grüneisen parameters are for pressure from all sides. A single mode's is less sure than a group's, above all at a low frequency.", "Left out are defects, melting and other changes of phase, and any anharmonicity beyond the modes' shift with strain.", "A mean coefficient is over the directions, and at one temperature unless a range is named. The bulk moduli are Reuss's bound. Those at 0 and 300 K are the static lattice's at those temperatures' volumes, so they have only the softening that comes from swelling. The modes are grouped by frequency, and their Grüneisen parameters are weighted by heat capacity. Those, the thermal pressures and any compliances are at the volume of 0 K with zero-point motion, and the mean coefficient is the thermal pressure over three times the modulus there.", "Wavevectors q are in the reciprocal axes of the conventional cell."], "structure": {"cell": {"a": 5.25, "b": 5.966, "c": 2.873}, "sites": [["Fe", "2a", 0, 0, 0], ["As", "4g", 0.1787, 0.363, 0]], "relaxed_in": "r²SCAN", "starting_structure": "a measured one from the Crystallography Open Database"}, "values": {"mean_linear_expansion_at_300_K_1e-6_per_K": 7.8, "expansion_by_axis_at_300_K_1e-6_per_K": {"a": 7.9, "b": 8.2, "c": 7.3}, "thermal_pressure_by_axis_at_300_K_MPa_per_K": {"a": 3.9, "b": 3.7, "c": 2.9}, "compliances_at_0_K_per_TPa": {"S11": 3.47, "S22": 2.88, "S33": 4.38, "S12": -0.53, "S13": -1.25, "S23": -0.16}, "mean_linear_expansion_by_temperature_1e-6_per_K": {"100 K": 3.7, "200 K": 6.8, "300 K": 7.8, "400 K": 8.2, "500 K": 8.4, "700 K": 8.6, "1000 K": 8.6, "1300 K": 8.7}, "mean_linear_expansion_from_300_to_1000_K_1e-6_per_K": 8.4, "fully_quasi_harmonic_expansion_at_300_K_1e-6_per_K": 8.1, "mean_gruneisen_parameter_at_300_K": 1.38, "mean_frequency_by_third_of_the_modes_cm-1": {"lowest": 147, "middle": 231, "highest": 304}, "gruneisen_parameter_by_third_of_the_modes": {"lowest": 1.1, "middle": 1.4, "highest": 1.7}, "part_of_mean_expansion_by_third_of_the_modes_1e-6_per_K": {"lowest": 2.2, "middle": 2.6, "highest": 3.0}, "thermal_pressure_at_300_K_MPa_per_K": 3.4, "zero_point_swelling_percent_of_volume": 0.45, "volume_at_300_K_Å3_per_atom": 15.13, "density_at_300_K_g_per_cm3": 7.53, "static_bulk_modulus_GPa": 148, "bulk_modulus_at_0_K_GPa": 146, "bulk_modulus_at_300_K_GPa": 143, "heat_capacity_at_constant_pressure_at_300_K_J_per_K_mol_atoms": 22.7, "specific_heat_at_300_K_J_per_g_K": 0.331, "calculated_wavevectors": [{"at": "q = (0, 1/6, 0)", "percent_of_zone": 3.7, "modes_as_cm-1_and_gruneisen_parameter": [[31, 0.5], [42, 1.2], [63, 1.7], [128, 0.9], [147, 1.2], [153, 1.1], [165, 1.1], [194, 0.92], [229, 1.3], [238, 1.53], [238, 1.52], [249, 1.43], [252, 1.67], [279, 1.43], [285, 1.76], [296, 1.76], [313, 1.73], [359, 1.72]]}, {"at": "q = (0, 1/2, 0)", "percent_of_zone": 1.9, "modes_as_cm-1_and_gruneisen_parameter": [[89, 0.7], [89, 0.7], [115, 1.1], [115, 1.1], [150, 1.2], [150, 1.2], [173, 1.93], [173, 1.93], [206, 0.82], [206, 0.82], [237, 1.53], [237, 1.53], [269, 1.49], [269, 1.49], [306, 1.78], [306, 1.78], [336, 1.68], [336, 1.68]]}, {"at": "q = (1/3, 1/6, 0)", "percent_of_zone": 7.4, "modes_as_cm-1_and_gruneisen_parameter": [[90, 1.0], [95, 0.9], [133, 0.7], [140, 1.2], [140, 1.4], [145, 1.1], [168, 0.8], [171, 1.29], [193, 1.43], [236, 1.58], [237, 1.52], [237, 1.52], [263, 1.67], [269, 1.49], [297, 1.69], [301, 1.67], [344, 1.58], [359, 1.54]]}, {"at": "q = (1/3, 1/2, 0)", "percent_of_zone": 3.7, "modes_as_cm-1_and_gruneisen_parameter": [[112, 0.8], [112, 0.8], [129, 0.9], [129, 0.9], [144, 1.3], [144, 1.3], [169, 1.0], [169, 1.0], [215, 1.76], [215, 1.76], [236, 1.51], [236, 1.51], [262, 1.53], [262, 1.53], [303, 1.8], [303, 1.8], [344, 1.49], [344, 1.49]]}, {"at": "q = (0, 1/6, 1/6)", "percent_of_zone": 7.4, "modes_as_cm-1_and_gruneisen_parameter": [[79, 1.2], [89, 1.2], [116, 1.8], [156, 1.2], [171, 0.95], [174, 1.25], [179, 1.26], [192, 0.89], [230, 1.24], [247, 1.38], [254, 1.56], [259, 1.37], [276, 1.85], [283, 1.65], [291, 1.75], [307, 1.76], [311, 1.64], [349, 1.56]]}, {"at": "q = (0, 1/2, 1/6)", "percent_of_zone": 3.7, "modes_as_cm-1_and_gruneisen_parameter": [[119, 1.3], [119, 1.3], [135, 1.1], [135, 1.1], [178, 1.18], [178, 1.18], [184, 1.83], [184, 1.83], [210, 0.82], [210, 0.82], [261, 1.45], [261, 1.45], [278, 1.79], [278, 1.79], [304, 1.69], [304, 1.69], [328, 1.64], [328, 1.64]]}, {"at": "q = (1/3, 1/6, 1/6)", "percent_of_zone": 14.8, "modes_as_cm-1_and_gruneisen_parameter": [[98, 0.9], [112, 1.1], [152, 1.0], [161, 1.1], [165, 1.2], [171, 1.04], [178, 1.13], [187, 1.57], [202, 1.38], [238, 1.56], [259, 1.54], [264, 1.45], [269, 1.65], [280, 1.59], [296, 1.78], [298, 1.72], [328, 1.6], [340, 1.53]]}, {"at": "q = (1/3, 1/2, 1/6)", "percent_of_zone": 7.4, "modes_as_cm-1_and_gruneisen_parameter": [[132, 0.9], [132, 0.9], [147, 1.3], [147, 1.3], [164, 0.9], [164, 0.9], [179, 1.3], [179, 1.3], [223, 1.67], [223, 1.67], [259, 1.51], [259, 1.51], [274, 1.63], [274, 1.63], [301, 1.79], [301, 1.79], [330, 1.5], [330, 1.5]]}, {"at": "q = (0, 1/6, 1/3)", "percent_of_zone": 7.4, "modes_as_cm-1_and_gruneisen_parameter": [[112, 0.7], [131, 1.0], [187, 1.17], [188, 1.66], [193, 1.1], [197, 1.11], [207, 1.31], [208, 1.49], [233, 1.19], [246, 1.33], [252, 1.19], [257, 1.33], [283, 1.77], [284, 1.8], [298, 1.9], [302, 1.93], [316, 1.79], [343, 1.6]]}, {"at": "q = (0, 1/2, 1/3)", "percent_of_zone": 3.7, "modes_as_cm-1_and_gruneisen_parameter": [[138, 1.0], [138, 1.0], [178, 1.24], [178, 1.24], [205, 1.19], [205, 1.19], [210, 1.51], [210, 1.51], [226, 1.25], [226, 1.25], [254, 1.38], [254, 1.38], [292, 1.93], [292, 1.93], [296, 1.77], [296, 1.77], [331, 1.61], [331, 1.61]]}, {"at": "q = (1/3, 1/6, 1/3)", "percent_of_zone": 14.8, "modes_as_cm-1_and_gruneisen_parameter": [[117, 1.0], [119, 0.7], [163, 1.0], [176, 1.15], [192, 1.03], [203, 1.14], [208, 1.38], [223, 1.38], [231, 1.62], [250, 1.35], [251, 1.54], [255, 1.39], [291, 1.71], [292, 1.75], [296, 1.87], [303, 1.74], [314, 1.78], [329, 1.61]]}, {"at": "q = (1/3, 1/2, 1/3)", "percent_of_zone": 7.4, "modes_as_cm-1_and_gruneisen_parameter": [[141, 0.8], [141, 0.8], [166, 1.3], [166, 1.3], [191, 1.08], [191, 1.08], [206, 1.32], [206, 1.32], [244, 1.56], [244, 1.56], [255, 1.51], [255, 1.51], [293, 1.94], [293, 1.94], [301, 1.61], [301, 1.61], [322, 1.62], [322, 1.62]]}, {"at": "q = (0, 1/6, 1/2)", "percent_of_zone": 3.7, "modes_as_cm-1_and_gruneisen_parameter": [[130, 0.7], [130, 0.7], [205, 1.0], [205, 1.0], [209, 1.16], [209, 1.16], [223, 1.67], [223, 1.67], [235, 1.1], [235, 1.1], [248, 1.37], [248, 1.37], [278, 1.92], [278, 1.92], [300, 1.87], [300, 1.87], [335, 1.75], [335, 1.75]]}, {"at": "q = (0, 1/2, 1/2)", "percent_of_zone": 1.9, "modes_as_cm-1_and_gruneisen_parameter": [[142, 0.8], [142, 0.8], [196, 0.87], [196, 0.87], [219, 0.81], [219, 0.81], [220, 1.65], [220, 1.65], [238, 1.64], [238, 1.64], [243, 1.48], [243, 1.48], [282, 1.85], [282, 1.85], [297, 1.87], [297, 1.87], [337, 1.68], [337, 1.68]]}, {"at": "q = (1/3, 1/6, 1/2)", "percent_of_zone": 7.4, "modes_as_cm-1_and_gruneisen_parameter": [[118, 0.8], [123, 0.8], [171, 1.03], [178, 1.02], [204, 0.91], [216, 1.08], [223, 1.33], [231, 1.33], [243, 1.27], [248, 1.41], [254, 1.41], [255, 1.46], [280, 1.96], [282, 1.91], [296, 1.85], [298, 1.85], [328, 1.74], [330, 1.78]]}, {"at": "q = (1/3, 1/2, 1/2)", "percent_of_zone": 3.7, "modes_as_cm-1_and_gruneisen_parameter": [[141, 0.8], [141, 0.8], [173, 1.26], [173, 1.26], [203, 1.09], [203, 1.09], [217, 1.08], [217, 1.08], [250, 1.48], [250, 1.48], [256, 1.59], [256, 1.59], [290, 1.72], [290, 1.72], [293, 1.94], [293, 1.94], [332, 1.71], [332, 1.71]]}]}, "measured": ["Measured: density 7.4 g/cm³ (loellingite).", "Measured: density 7.477 g/cm³ (orthorhombic, 300 K).", "Measured: heat capacity 17.8 cal/(mol K) (single crystal, 283 to 373 K, constant value given for the temperature range).", "Measured: heat capacity 74.4 J/(mol K) (löllingite, natural mineral).", "Measured: heat capacity 17.8 cal/(mol K) (283 to 373 K).", "Measured: volume 15.24 Å³/atom (diffraction).", "Measured: volume 15.19 Å³/atom (diffraction).", "Measured: volume 15.23 Å³/atom (diffraction)."], "ground_state": {"method": "r²SCAN", "program": "dft", "energy_above_hull_meV_per_atom": 0, "magnetic_order": "none"}, "notes_on_the_results": {"notes": ["As a check, a set that samples the zone more coarsely (6 special wavevectors, in supercells of up to 24 atoms) gives a mean coefficient of 7.8 × 10⁻⁶/K and a mean Grüneisen parameter of 1.38, both at 300 K. Along an axis the two sets' coefficients differ by up to 0.2 × 10⁻⁶/K. Both sets were chosen by the learned potentials PET-OMAD and PET-MAD, which give 4.3 and 8.2 × 10⁻⁶/K for the mean coefficient at 300 K, on structures that the potentials relaxed and DFT didn't.", "In the coarser set of wavevectors, the Grüneisen parameters of the groups of modes differ by up to 0.02, and their mean frequencies by up to 1%.", "No mode at these wavevectors has a negative Grüneisen parameter.", "In DFT the crystal has no imaginary mode at the wavevectors that were calculated for these numbers, near the volume that zero-point motion gives it. It is stable throughout the zone in the learned potentials PET-OMAD, PET-MAD and PET-OMat, on structures that the potentials relaxed and DFT didn't.", "A separate calculation of its harmonic spectrum, by frozen waves, found no imaginary mode at its own wavevectors.", "The remaining notes are on the crystal's structure and ground state.", "At its size, the gap in r²SCAN is typically 20 to 40% too narrow, by our tests, and can be under half the real one."]}, "run_times": {"this_property": ["The learned potential PET-OMAD, relaxation, and quasi-harmonic phonons in supercells (6-atom unit cell): 2.5 min on 4 vCPUs (AMD EPYC).", "The learned potential PET-MAD, relaxation, and quasi-harmonic phonons in supercells (6-atom unit cell): 2.8 min on 4 vCPUs (AMD EPYC).", "The learned potential PET-OMat, relaxation, and quasi-harmonic phonons in supercells (6-atom unit cell): 2.5 min on 4 vCPUs (AMD EPYC).", "r²SCAN single point, 20 runs (6 atoms, 588 k-points): 6 to 18 s each on 4 vCPUs, summing to 3.4 min.", "r²SCAN single point, 576 runs: from 18 s (12 atoms, 280 k-points) to 9.0 min (36 atoms, 120 k-points) on 16 vCPUs, summing to 19 h.", "Together these used 304 vCPU-hours."]}}